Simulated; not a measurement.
{"formula": "DyTiO3Cl", "space_group": "C2/m", "property": "band gap under pressure", "method": {"name": "r²SCAN, from cells of slightly less and more volume with the shape and atoms relaxed, at 0 K", "program": "our DFT code", "known_error": "In our tests of r²SCAN on nine mostly stiff crystals without moments, the gap's dE/d ln V was on average 1.0 eV from the measured one and its dE/dP 7 meV per GPa, though a soft crystal's error per GPa can be many times that; none of those tests used our PAW files with 4f in the core."}, "notes": ["With 4f held in the core, the band edges are those of the other electrons, and the real crystal may have a 4f level between them.", "The remaining notes are on the crystal's structure and ground state.", "Dy is calculated as trivalent, with its 4f electrons held in the core, so their moment and levels are left out. Its PAW file is pslibrary's, regenerated with an added f projector that was set by agreement with VASP.", "The gap in r²SCAN is usually too narrow, but the 4f levels that are left out, above all Pr's and Tb's, can really lie inside a wide gap, and make the real one narrower still."], "structure": {"cell": {"a": 9.758, "b": 3.886, "c": 9.818, "beta": 106.74}, "sites": [["Dy", "4i", 0.222, 0, 0.2043], ["Ti", "4i", 0.3811, 0, 0.57], ["O", "4i", 0.1684, 0, 0.4351], ["O", "4i", 0.3502, 0, 0.7483], ["O", "4i", 0.4222, 0, 0.3757], ["Cl", "4i", 0.113, 0, 0.9041]], "relaxed_in": "r²SCAN", "starting_structure": "a calculated one from the Materials Project"}, "values": {"gap_slope_with_pressure_meV_per_GPa": 17.3, "gap_slope_with_log_volume_eV": -1.72, "least_direct_gap_slope_with_log_volume_eV": -1.85, "hydrostatic_bulk_modulus_GPa": 99.4}, "ground_state": {"method": "r²SCAN", "program": "our DFT code", "energy_above_hull_meV_per_atom": 0, "band_gap_eV": 3.72, "magnetic_order_without_4f_moments": "none"}, "notes_on_the_results": {"notes": ["With 2% less and more volume (steps of 0.02 in ln V), and the shape and atoms relaxed, the pressure changes by +2.11 and −1.87 GPa, which is a bulk modulus of 99.4 GPa. Each 1% of volume changes a by 0.28%, b by 0.19% and c by 0.44%, and the angles too.", "The r²SCAN gap changes by +33 meV when squeezed and by −36 meV when stretched, so dE/d ln V is −1.72 eV and dE/dP is 17.3 meV per GPa.", "The least direct gap changes by +36 meV when squeezed and by −38 meV when stretched, so its dE/d ln V is −1.85 eV and its dE/dP is 18.6 meV per GPa."]}, "run_times": {"this_property": ["Our DFT code, r²SCAN relaxation in a fixed cell, 7 runs (12 atoms, 240 k-points): from 13 s (3 steps) to 45 s (6 steps) on 16 vCPUs (AMD EPYC), summing to 2.6 min.", "Our DFT code, r²SCAN single point with band energies, 3 runs (12 atoms, 48 k-points, bands at 54 k-points): 30 to 33 s each on 4 vCPUs (AMD EPYC), summing to 96 s.", "Together these used 48 vCPU-minutes."]}}